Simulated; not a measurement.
{"formula": "In2AsP", "space_group": "R3m", "property": "point defect", "of": {"defect": "interstitial H"}, "method": {"name": "DD-RSH-CAM supercell at one k-point, with the atoms held where r²SCAN+rVV10 left them after a search in PBEsol, and corrected for its size", "program": "VASP 6.6.1, with our DFT code for the band gap and the permittivities, and pydefect 0.10.1 for the correction", "known_error": "Hydrogen's levels were 0.13 eV from measured ones on average in eight semiconductors."}, "notes": ["Charges from +1 to −1 were calculated, in a supercell of 48 atoms whose images lie 11.2 Å apart. There, at one mean-value k-point, away from Γ, VASP relaxed twelve defect structures with PBEsol, and then, with r²SCAN+rVV10, the best at each charge that the defect held. A relaxation stops, often at its first step in the second functional, once it is predicted to gain under 4 meV more in the first or 8 meV in the second, and that gain is counted. One that runs out of steps may have up to 50 meV left. The size correction (after Kumagai and Oba) uses a static permittivity of 13.9 to 14.0 by axis. Across a direct gap of only 0.54 eV that permittivity may be too large, and so the correction too small.", "Only its likeliest places were calculated, so a lower one may have been missed. Only the nearest neighbours are listed, so longer bonds may be left out.", "A shallow level's depth isn't the hybrid's own, since the model takes its mass and permittivity from the study in r²SCAN."], "caution": "Some of these results are doubtful; see the notes after them.", "values": {"host_band_gap_eV": 0.87, "stable_charges": [1, 0], "transition_levels": [{"charges": "+1/0", "above_valence_band_eV": 0.87, "below_conduction_band_eV": 0.0, "kind": "shallow donor"}]}, "structure": {"cell": {"a": 4.23, "c": 20.728}, "sites": [["In", "3a", 0, 0, 0], ["In", "3a", 0, 0, 0.4955], ["As", "3a", 0, 0, 0.6224], ["P", "3a", 0, 0, 0.1231]], "relaxed_in": "r²SCAN+rVV10", "starting_structure": "a calculated one from the Alexandria database"}, "ground_state": {"method": "r²SCAN+rVV10", "program": "our DFT code", "energy_above_hull_meV_per_atom": 6, "magnetic_order": "none"}, "notes_on_the_results": {"notes": ["VASP then ran DD-RSH-CAM on three of the defect's structures and on the perfect cell, with the atoms held. Those are the states that were stable in r²SCAN or might become so, and the hybrid hasn't tested any other charge. The valence-band top is the perfect cell's highest level, moved by r²SCAN's step from its k-point to the true top, and the gap of 0.9 eV is DD-RSH-CAM's by our DFT code. DD-RSH-CAM's share of exact exchange falls from 100% at short range to 9% at long range, which is the inverse of the crystal's electronic permittivity, and is half way between at 0.4 Å.", "As the Fermi level rises through the gap, the defect's charge goes from +1 to 0. (+1/0) is shallow: no deeper state of its electron was found, and a hydrogen-like model with a calculated band mass of 0.069 free-electron masses binds it by under 0.01 eV. No negative state was found to be stable in the gap (though the crossing (+1/−1) lies only 0.26 eV inside the conduction band).", "Counting from the valence-band top, the study from r²SCAN+rVV10's energies, in HSE06's gap of 0.8 eV, has (+1/0) shallow, under 0.01 eV from the conduction-band bottom by a hydrogen-like model.", "At a charge of +1, it has 1 P at 1.41 Å.", "Another form of this crystal is 4 meV per atom lower, so this one may be unstable to a distortion that this supercell can't hold.", "The remaining notes are on the crystal's structure and ground state.", "At its size, the gap in r²SCAN+rVV10 is typically 20 to 40% too narrow, by our tests, and can be under half the real one."]}, "run_times": {"this_property": ["Our DFT code, r²SCAN DFPT permittivity and Born charges with their ground state (4 atoms, 392 k-points, further k-points of its own for the field's response): 36 s on 16 vCPUs (AMD EPYC).", "Our DFT code, RPA@r²SCAN dielectric matrix at one q-point with its ground state (4 atoms, 4 k-points, 961 empty bands, 150 eV screening cutoff): 8 s on 16 vCPUs (AMD EPYC).", "Our DFT code, DD-RSH-CAM single point (4 atoms, 196 k-points): 30 s on 16 vCPUs (AMD EPYC).", "Our DFT code, DD-RSH-CAM's screened stand-in single point with band energies (4 atoms, 196 k-points, bands at 2 k-points): 56 s on 16 vCPUs (AMD EPYC).", "Our DFT code, r²SCAN single point, 2 runs (4 atoms): 6 s (108 k-points) and 7 s (392 k-points) on 4 vCPUs (AMD EPYC).", "Our DFT code, r²SCAN single point with band energies, 5 runs (4 atoms): from 6 s (242 k-points, bands at 19 k-points) to 13 s (242 k-points, bands at 150 k-points) on 4 vCPUs (AMD EPYC), summing to 38 s.", "Our DFT code, HSE06 single point with band energies (4 atoms, 196 k-points, bands at 2 k-points): 26 s on 16 vCPUs (AMD EPYC).", "Our DFT code, r²SCAN DFPT Γ-point phonons, permittivity and Born charges with their ground state (4 atoms, 392 k-points, further k-points of its own for the field's response): 47 s on 16 vCPUs (AMD EPYC).", "pydefect, finite-size charge corrections, 16 runs: 2 to 4 s each on 4 vCPUs (AMD EPYC), summing to 41 s.", "Its runs, timed or not, include those on the perfect crystal, and the semilocal search for the defect's structures."]}}